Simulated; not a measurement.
{"series": "Guests put into the same voids of amorphous Ti₃₇Al₂₇C₃₆, in which only the guest changes", "guest": "Li", "host": "amorphous Ti₃₇Al₂₇C₃₆", "what": "One extra Li atom, put in turn into each cell's roomiest void and the roomiest that lies 4.5 Å or more from that, and the lowest way that was found out of the place in which it comes to rest. That can be the site of a host atom, which it has pushed away. These are single hops, often uphill or with neighbours moving too, and not a path across the film.", "method": "Plane-wave PAW DFT in our DFT code, in neutral cells at the host's own lattice, with a Gaussian smearing of 0.1 eV and no vibrational terms. r²SCAN relaxed the atoms to about 0.025 eV/Å, and ran climbing-image elastic bands to 0.06, at the one k-point (¼, ¼, ¼) and without the program's default test that a top has only one unstable direction. Its energies are single points with a search for lower electronic states, on a shifted 2×2×2 mesh, with a smooth cutoff centred on 510 eV, and are extrapolated to no smearing. PBEsol and RPBE have the same structures, scaled to the host's volume in that functional, with no relaxation or search of their own, so a very low barrier can come out negative. They start from r²SCAN's state, or for a foreign guest from V to Ni afresh, with a moment on it.", "search": "The learned potential PET-MAD-S 1.6 let the guest fall, up to six times, to any lower state that it found within 2 Å or behind a barrier under 0.3 eV. It then pulled it in up to 16 directions until it rested in a well 2 Å or more away, and relaxed up to six of those paths. r²SCAN ran up to four of the lowest. From r²SCAN's start, another learned potential then made bands to up to 32 points around the guest, and r²SCAN ran up to three of the lowest. Where r²SCAN met a lower start, both searches proposed again from there, for up to six rounds in all. r²SCAN's lowest band from the last start that moves the guest 1.8 Å or more is given, with any that ends in a well preferred. In 1 of the voids a like guest's result pointed to a much lower path or site, so its path, or its whole structure with this guest in its place, was tried too, with more rounds from any lower start. ", "definitions": "The solution energy is the cell's with the guest, less the host's and that of an atom of the guest's element. Where the host relaxed to a lower state once the guest was taken out, that state is the reference (host_settled_by_eV). The barrier is the path's top over its start, and the top over the element is the sum of those two. Any settling of the glass along the path counts in its top and end. Where the guest's resting place includes the chief moves of a still lower state, which the same cell reached once a guest was taken out in another run, that one is the reference (host_settled_in_another_run_by_eV). An element's reference is its crystal, relaxed in each functional: body-centred cubic Li. A rate is (kT/h) exp(−barrier/kT), with that prefactor assumed, for a guest that is already at the start. It ignores the hop back, and so is no rate of diffusion. Neighbours lie within 0.45 Å of the sum of the two covalent radii. Charges and volumes are Bader's, and are null where the program warned of unstable basins at or beside the guest, and for Be, whose charges proved erratic. Moments are Hirshfeld's, and in a host that is otherwise no magnet a small one on the cell alone may be an artefact. atoms_near lists those within 3.6 Å of the guest, by their x, y and z from it in Å. band is at the one k-point, and gives each image's distance of the guest from its start in Å, and its energy in eV. Of the other bands, an unfinished one was usually stopped as too high, so its top is no saddle, and one to no well ends under 0.05 eV below its top. band's_warnings are the program's own codes. estimated_change_at_a_relaxed_volume_eV comes from the pressures and the bulk modulus, and isn't included in any value.", "lab_check": "This missed its check. It rests on three loose measurements of Cu's activation energy, with a mark of 25% on average. The last probably includes the energy of solution, and our mean top over the element is 58% under it. We found no value that we could use for amorphous Ta–N, Ta–Si–N, Ti–Si–N, W–N or a carbide. In 32 scored cases in metallic glasses the same barrier was on average 53% off, and too low in all. So these single hops' barriers and rates shouldn't be taken for those of long-range diffusion. No solution energy was checked.", "known_errors": "Sites differ, so in nitrides and carbides a case's mean solution energy has a standard error of about 0.24 eV (34% of its typical size), and its mean barrier one of 0.23 eV (18%). In other hosts those are 0.16 eV (26%) and 0.18 eV (16%). A missed path leaves a barrier too high, and a missed site leaves a solution energy too high and usually its barrier too low. A settling of the glass that no run exposed counts as binding, and leaves a solution energy too low. The later rounds of the search lowered the first round's top by over 0.1 eV in 161 of 791 voids. In 5% of hops the motion across the top is chiefly the host's, so the barrier of the guest's own step may differ. In 15 cases, a search twice as hard from another seed moved 90 solution energies by a mean of 0.24 eV (31% of their mean size): 22 down and 14 up by over 0.1 eV, and at worst by 2.0. It moved 88 barriers by a mean of 0.29 eV (22% of their mean size): 22 down and 24 up by over 0.1 eV, and at worst by 2.5. It moved those 15 cases' mean barriers by a mean of 0.16 eV (12% of their mean size). Going from the one k-point to the mesh moved 1309 barriers of voids and vacancies by a mean of 0.05 eV (5% of their mean size), and a 3×3×3 mesh then moved 16 voids' barriers by a mean of 0.02 eV (1% of their mean size). VASP's r²SCAN, on the same structures, differed from 23 barriers by a mean of 0.005 eV (0.5% of their mean size). The test of a top's order left 13 voids' barriers unchanged, 12 of them in metallic glasses. Three more, in trial cells of nitrides, gave no comparison, as the repeat found a lower start. No larger cell was tried.", "the_host": {"cells": "3 periodic cells with no surface, chosen from four or five for a low energy and no strong Bragg peak, though so small a cell can be partly ordered or demixed. Learned potentials quenched them from the melt (NEP89, under 1 GPa, at about 8 and 10 K/ps; PET-MAD-S 1.6 at about 200 K/ps). The learned PET-MAD-S 1.6 annealed each briefly and kept whichever of 550 or more local disturbances, swaps of unlike atoms among them, lowered it, and r²SCAN relaxed it to about zero stress. Such a glass can still settle further, and a deposited film can be more porous, less pure or crystalline.", "atoms_in_a_cell": {"Al": 30, "C": 40, "Ti": 40}, "in_r²SCAN_without_spin": {"density_g_cm3": 3.9, "one_cell's_rough_bulk_modulus_GPa": 140, "states_at_the_Fermi_level_per_eV_and_atom": 0.38}}, "over_the_voids": {"solution_energy_eV": {"count": 6, "mean": {"r²SCAN": 0.24, "PBEsol": 0.16, "RPBE": 0.25}, "r²SCAN's_range": [-0.24], "r²SCAN's_standard_error": 0.18, "methods'_agreement_beyond_0.05_eV": {"on_each_member's_sign": {"agree": 5, "disagree": 0, "too_close_to_tell": 1}, "on_each_pair's_order": {"agree": 14, "disagree": 0, "too_close_to_tell": 1}}}, "barrier_eV": {"count": 6, "mean": {"r²SCAN": 0.92, "PBEsol": 1.02, "RPBE": 0.88}, "r²SCAN's_range": [0.59, 1.41], "r²SCAN's_standard_error": 0.13, "methods'_agreement_beyond_0.05_eV": {"on_each_member's_sign": {"agree": 6, "disagree": 0}, "on_each_pair's_order": {"agree": 13, "disagree": 0, "too_close_to_tell": 2}}}, "top_over_the_element_eV": {"count": 6, "mean": {"r²SCAN": 1.16, "PBEsol": 1.17, "RPBE": 1.13}, "r²SCAN's_range": [0.47, 2.33], "r²SCAN's_standard_error": 0.28, "methods'_agreement_beyond_0.05_eV": {"on_each_member's_sign": {"agree": 6, "disagree": 0}, "on_each_pair's_order": {"agree": 14, "disagree": 1}}}}, "voids": [{"cell": 1, "solution_energy_eV": {"r²SCAN": -0.18, "PBEsol": -0.34, "RPBE": -0.14}, "barrier_eV": {"r²SCAN": 0.65, "PBEsol": 0.66, "RPBE": 0.61}, "top_over_the_element_eV": {"r²SCAN": 0.47, "PBEsol": 0.32, "RPBE": 0.47}, "end_over_start_eV": {"r²SCAN": -0.18, "PBEsol": -0.01, "RPBE": -0.11}, "log10_of_the_hop's_rate_per_s": {"100 °C": {"r²SCAN": 4.1, "PBEsol": 4.0, "RPBE": 4.6, "spread": 0.6}, "400 °C": {"r²SCAN": 8.3, "PBEsol": 8.2, "RPBE": 8.6, "spread": 0.4}}, "in_r²SCAN": {"start's_distance_from_the_void_Å": 0.6, "at_the_start": {"neighbours": {"Al": {"count": 5, "shortest_Å": 2.52, "mean_Å": 2.72}, "C": {"count": 1, "shortest_Å": 2.11, "mean_Å": 2.11}, "Ti": {"count": 3, "shortest_Å": 2.65, "mean_Å": 2.78}}, "charge_e": null, "moment_μB": 0.0, "atoms_near": "C -0.06 1.88 0.95; Al -0.78 -2.35 -0.50; Al -0.54 0.59 2.45; Ti -0.83 1.98 -1.56; Al -2.53 -0.50 1.11; Al 2.43 -0.31 -1.40; Ti 1.87 1.45 1.54; Al -2.43 -0.40 -1.45; Ti 1.73 -2.22 0.54; C 2.86 -0.44 0.77; Ti -2.22 2.39 0.93; Ti -0.92 -2.26 2.44"}, "host_atoms_displaced_over_1_Å_at_the_start": {}, "rise_in_the_cell's_pressure_on_insertion_GPa": 0.81, "estimated_change_at_a_relaxed_volume_eV": {"solution_energy": -0.01, "barrier": 0.0}, "at_the_top": {"neighbours": {"Al": {"count": 2, "shortest_Å": 2.32, "mean_Å": 2.6}, "C": {"count": 2, "shortest_Å": 2.09, "mean_Å": 2.15}, "Ti": {"count": 6, "shortest_Å": 2.32, "mean_Å": 2.92}}, "charge_e": null, "moment_μB": 0.0, "atoms_near": "C -1.11 1.42 1.06; C 1.79 -0.85 1.00; Ti 0.84 1.09 1.87; Al 0.13 -1.32 -1.91; Ti -1.89 1.31 -1.38; Ti 0.64 -2.59 0.65; Al -1.63 0.03 2.38; Al -1.84 -2.43 -0.48; Al 1.95 2.03 -1.35; C 0.01 2.52 -1.90; Ti -0.52 3.16 0.15; C 2.01 2.43 0.66; Ti 3.19 0.57 0.55; Ti -0.02 0.91 -3.17; C 1.22 -2.88 -1.37"}, "moving_most_across_the_top": "the guest", "at_the_end": {"neighbours": {"Al": {"count": 2, "shortest_Å": 2.37, "mean_Å": 2.56}, "C": {"count": 3, "shortest_Å": 2.11, "mean_Å": 2.15}, "Ti": {"count": 7, "shortest_Å": 2.51, "mean_Å": 2.83}}, "charge_e": 0.82, "volume_Å³": 2.9, "moment_μB": 0.0}, "jump_Å": 3.0, "neighbours_left_behind": 6, "other_atoms_that_moved_over_1_Å": ["Al 2.0", "Al 1.7"], "band": [[0.0, 0.0], [0.1, 0.05], [0.3, 0.25], [0.5, 0.51], [1.2], [2.1, 0.56], [2.5, 0.49], [3.1, 0.24], [3.2, 0.27], [3.1, 0.04], [3.0, 0.0]], "other_bands'_tops_eV": ["0.94", "0.94", "1.32 (unfinished)", "1.56 (unfinished)"], "moved_with_spin": false, "rise_in_the_cell's_pressure_from_start_to_top_GPa": 0.08}}, {"cell": 1, "took_the_site_of_a_host_atom": "C", "solution_energy_eV": {"RPBE": 0.87}, "barrier_eV": {"r²SCAN": 1.41, "PBEsol": 1.6, "RPBE": 1.38}, "top_over_the_element_eV": {"r²SCAN": 2.33, "PBEsol": 2.51, "RPBE": 2.25}, "end_over_start_eV": {"r²SCAN": 0.91, "PBEsol": 1.15, "RPBE": 0.94}, "log10_of_the_hop's_rate_per_s": {"100 °C": {"r²SCAN": -6.2, "PBEsol": -8.7, "RPBE": -5.8, "spread": 2.9}, "400 °C": {"r²SCAN": 2.6, "PBEsol": 1.2, "RPBE": 2.8, "spread": 1.6}}, "host_settled_in_another_run_by_eV": {"r²SCAN": 0.41}, "in_r²SCAN": {"start's_distance_from_the_void_Å": 2.0, "at_the_start": {"neighbours": {"Al": {"count": 1, "shortest_Å": 2.46, "mean_Å": 2.46}, "C": {"count": 2, "shortest_Å": 2.22, "mean_Å": 2.28}, "Ti": {"count": 5, "shortest_Å": 2.53, "mean_Å": 2.7}}, "charge_e": 0.83, "volume_Å³": 3.2, "moment_μB": 0.0, "atoms_near": "C -0.68 -1.91 0.90; C -2.29 0.52 -0.04; Al 0.95 -2.26 -0.28; Ti -1.25 1.80 1.27; C 0.44 2.56 0.20; C 2.30 -0.82 0.94; Ti -1.86 -0.62 -1.75; Ti 2.32 1.24 0.40; Ti 0.75 -1.44 2.28; Ti -2.31 -0.81 1.49; Al 2.23 -0.48 -1.88; Al -2.19 2.23 -1.24; Al 0.22 0.66 -3.38; C -1.72 0.98 -2.91"}, "host_atoms_displaced_over_1_Å_at_the_start": {"C": 4, "Ti": 1}, "rise_in_the_cell's_pressure_on_insertion_GPa": 1.71, "estimated_change_at_a_relaxed_volume_eV": {"solution_energy": 0.0, "barrier": -0.03}, "at_the_top": {"neighbours": {"Al": {"count": 1, "shortest_Å": 2.51, "mean_Å": 2.51}, "C": {"count": 2, "shortest_Å": 2.16, "mean_Å": 2.28}, "Ti": {"count": 5, "shortest_Å": 2.3, "mean_Å": 2.46}}, "charge_e": 0.81, "volume_Å³": 2.9, "moment_μB": 0.0, "atoms_near": "C 1.49 -1.46 -0.55; Ti 1.73 0.58 -1.41; Ti -0.15 -2.23 0.69; C -0.23 1.85 -1.51; Ti -2.01 1.16 -0.68; Al -1.77 0.06 1.77; Ti 0.31 2.54 0.44; C 2.17 1.35 0.53; Ti 2.12 -0.47 1.48; C -1.53 -2.52 -0.88; Al 0.20 -2.45 -1.91; C 0.96 2.66 -1.72; Ti -3.11 -1.41 -0.19"}, "moving_most_across_the_top": "the guest", "at_the_end": {"neighbours": {"Al": {"count": 2, "shortest_Å": 2.48, "mean_Å": 2.49}, "C": {"count": 1, "shortest_Å": 2.05, "mean_Å": 2.05}, "Ti": {"count": 7, "shortest_Å": 2.37, "mean_Å": 2.76}}, "charge_e": 0.81, "volume_Å³": 3.0, "moment_μB": 0.0}, "jump_Å": 3.52, "neighbours_left_behind": 5, "other_atoms_that_moved_over_1_Å": [], "band": [[0.0, 0.0], [0.3, 0.1], [0.6, 0.54], [1.4, 1.16], [2.0, 1.43], [2.6, 1.25], [3.0, 1.1], [3.5, 1.0]], "other_bands'_tops_eV": ["1.43", "1.44", "1.45", "1.50 (to no well)", "1.51 (to no well)", "1.88 (unfinished)"], "proposed_paths_that_gave_no_band": 1, "moved_with_spin": false, "rise_in_the_cell's_pressure_from_start_to_top_GPa": 0.46}}, {"cell": 2, "solution_energy_eV": {"r²SCAN": 0.08, "PBEsol": 0.03, "RPBE": 0.14}, "barrier_eV": {"r²SCAN": 0.59, "PBEsol": 0.63, "RPBE": 0.56}, "top_over_the_element_eV": {"r²SCAN": 0.67, "PBEsol": 0.66, "RPBE": 0.7}, "end_over_start_eV": {"r²SCAN": 0.33, "PBEsol": 0.39, "RPBE": 0.33}, "log10_of_the_hop's_rate_per_s": {"100 °C": {"r²SCAN": 4.9, "PBEsol": 4.4, "RPBE": 5.3, "spread": 0.9}, "400 °C": {"r²SCAN": 8.7, "PBEsol": 8.4, "RPBE": 8.9, "spread": 0.5}}, "in_r²SCAN": {"start's_distance_from_the_void_Å": 0.2, "at_the_start": {"neighbours": {"Al": {"count": 5, "shortest_Å": 2.42, "mean_Å": 2.6}, "C": {"count": 1, "shortest_Å": 2.37, "mean_Å": 2.37}, "Ti": {"count": 3, "shortest_Å": 2.48, "mean_Å": 2.58}}, "charge_e": null, "moment_μB": 0.0, "atoms_near": "C 1.99 1.28 -0.02; Al -2.23 0.93 -0.20; Ti 1.62 0.08 -1.88; Al 0.12 -2.19 -1.19; Al -0.95 0.49 2.34; Al -0.05 -1.95 1.68; Ti 0.38 2.50 0.73; Ti 1.81 0.32 1.89; Al -2.33 -1.78 -0.03; Al -0.58 2.25 -1.91; Al 2.36 -1.96 0.20; Al -1.84 0.10 -2.84"}, "host_atoms_displaced_over_1_Å_at_the_start": {}, "rise_in_the_cell's_pressure_on_insertion_GPa": 0.71, "estimated_change_at_a_relaxed_volume_eV": {"solution_energy": -0.02, "barrier": -0.02}, "at_the_top": {"neighbours": {"Al": {"count": 6, "shortest_Å": 2.31, "mean_Å": 2.61}, "Ti": {"count": 1, "shortest_Å": 2.5, "mean_Å": 2.5}}, "charge_e": null, "moment_μB": 0.0, "atoms_near": "Al -1.61 1.45 0.82; Al 0.87 -2.23 -0.16; Ti 2.28 0.56 -0.85; Al -1.79 -1.45 0.98; Al -1.48 0.81 -2.08; Al 0.01 2.67 -1.00; Al 0.61 -1.38 2.47; Al -1.33 -2.36 -1.51; Al -0.35 0.94 3.19; C 2.71 1.78 0.89; Ti 0.99 2.86 1.57; Ti 0.88 -1.46 -3.03; Al 3.02 -1.58 1.13"}, "moving_most_across_the_top": "the guest", "at_the_end": {"neighbours": {"Al": {"count": 5, "shortest_Å": 2.28, "mean_Å": 2.49}, "Ti": {"count": 4, "shortest_Å": 2.81, "mean_Å": 2.95}}, "charge_e": null, "moment_μB": 0.0}, "jump_Å": 2.37, "neighbours_left_behind": 5, "other_atoms_that_moved_over_1_Å": [], "band": [[0.0, 0.0], [0.3, 0.13], [0.7, 0.41], [1.2, 0.59], [1.7, 0.48], [2.1, 0.37], [2.4, 0.3]], "other_bands'_tops_eV": ["0.59", "0.78", "0.78 (unfinished)", "1.46 (unfinished)"], "moved_with_spin": false, "rise_in_the_cell's_pressure_from_start_to_top_GPa": 0.32}}, {"cell": 2, "solution_energy_eV": {"r²SCAN": 0.24, "PBEsol": 0.17, "RPBE": 0.24}, "barrier_eV": {"r²SCAN": 1.07, "PBEsol": 1.22, "RPBE": 1.02}, "top_over_the_element_eV": {"r²SCAN": 1.31, "PBEsol": 1.39, "RPBE": 1.26}, "end_over_start_eV": {"r²SCAN": 0.93, "PBEsol": 0.98, "RPBE": 0.83}, "log10_of_the_hop's_rate_per_s": {"100 °C": {"r²SCAN": -1.5, "PBEsol": -3.5, "RPBE": -0.8, "spread": 2.7}, "400 °C": {"r²SCAN": 5.2, "PBEsol": 4.0, "RPBE": 5.5, "spread": 1.5}}, "in_r²SCAN": {"start's_distance_from_the_void_Å": 0.6, "at_the_start": {"neighbours": {"Al": {"count": 3, "shortest_Å": 2.34, "mean_Å": 2.51}, "C": {"count": 1, "shortest_Å": 1.98, "mean_Å": 1.98}, "Ti": {"count": 6, "shortest_Å": 2.41, "mean_Å": 2.76}}, "charge_e": null, "moment_μB": 0.0, "atoms_near": "C 0.05 -1.95 0.36; Al 0.14 2.07 1.08; Ti 0.49 -1.16 -2.05; Ti -0.08 -0.99 2.28; Al 0.25 1.76 -1.77; Al 2.49 0.58 -0.85; Ti -2.09 -1.90 0.27; Ti -2.36 1.03 1.26; Ti -2.12 0.55 -1.92; C 0.56 -2.79 -0.67; Ti 2.19 -2.03 0.72; C -1.56 -1.69 -2.19; Al 2.31 0.62 2.11; C -2.25 -0.91 2.14; C -3.34 0.14 -0.37; C 1.98 -1.26 2.64"}, "host_atoms_displaced_over_1_Å_at_the_start": {}, "rise_in_the_cell's_pressure_on_insertion_GPa": 0.89, "estimated_change_at_a_relaxed_volume_eV": {"solution_energy": -0.03, "barrier": -0.04}, "at_the_top": {"neighbours": {"Al": {"count": 4, "shortest_Å": 2.39, "mean_Å": 2.53}, "C": {"count": 2, "shortest_Å": 2.2, "mean_Å": 2.24}, "Ti": {"count": 4, "shortest_Å": 2.57, "mean_Å": 2.87}}, "charge_e": 0.83, "volume_Å³": 3.1, "moment_μB": 0.0, "atoms_near": "C -0.09 -1.50 1.60; C 2.09 0.17 0.89; Al 0.78 0.67 2.16; Al 0.70 0.42 -2.28; Al -2.02 1.58 0.18; Ti 0.13 -2.56 -0.22; Al 2.01 1.85 -0.07; Ti -2.11 -1.30 1.24; Ti 2.63 -0.85 -0.71; C -1.95 -2.25 -0.60; Al -0.16 2.94 -1.27; Ti 1.92 -1.72 2.03; Al -1.85 1.39 -2.52; Al -1.73 1.12 2.80; Ti -1.61 -1.38 -2.85; C 2.34 -2.67 0.24"}, "moving_most_across_the_top": "Al, 2.4 Å from the guest", "at_the_end": {"neighbours": {"Al": {"count": 5, "shortest_Å": 2.46, "mean_Å": 2.66}, "C": {"count": 2, "shortest_Å": 2.04, "mean_Å": 2.04}, "Ti": {"count": 4, "shortest_Å": 2.73, "mean_Å": 2.84}}, "charge_e": null, "moment_μB": 0.0}, "jump_Å": 2.72, "neighbours_left_behind": 6, "other_atoms_that_moved_over_1_Å": ["Al 1.9", "Al 1.1", "Al 1.1"], "band": [[0.0, 0.0], [0.4, 0.12], [1.0, 0.33], [1.5, 0.56], [2.0, 0.97], [2.3, 1.16], [2.4, 1.1], [2.6, 1.05], [2.7, 1.02], [2.7, 1.0]], "other_bands'_tops_eV": ["1.50 (unfinished)", "1.50 (unfinished)", "1.61 (unfinished)", "1.68 (unfinished)"], "moved_with_spin": false, "rise_in_the_cell's_pressure_from_start_to_top_GPa": 0.48}}, {"cell": 3, "solution_energy_eV": {"r²SCAN": -0.24, "PBEsol": -0.31, "RPBE": -0.2}, "barrier_eV": {"r²SCAN": 1.05, "PBEsol": 1.15, "RPBE": 0.97}, "top_over_the_element_eV": {"r²SCAN": 0.81, "PBEsol": 0.84, "RPBE": 0.77}, "end_over_start_eV": {"r²SCAN": 0.9, "PBEsol": 1.07, "RPBE": 0.82}, "log10_of_the_hop's_rate_per_s": {"100 °C": {"r²SCAN": -1.2, "PBEsol": -2.6, "RPBE": -0.2, "spread": 2.4}, "400 °C": {"r²SCAN": 5.3, "PBEsol": 4.5, "RPBE": 5.9, "spread": 1.4}}, "in_r²SCAN": {"start's_distance_from_the_void_Å": 0.6, "at_the_start": {"neighbours": {"Al": {"count": 3, "shortest_Å": 2.44, "mean_Å": 2.49}, "C": {"count": 3, "shortest_Å": 2.06, "mean_Å": 2.19}, "Ti": {"count": 4, "shortest_Å": 2.88, "mean_Å": 3.01}}, "charge_e": null, "moment_μB": 0.0, "atoms_near": "C -0.57 0.99 1.71; C 0.73 -0.37 -2.05; C 0.71 1.51 1.60; Al 2.15 0.04 1.14; Al -2.10 -0.40 -1.18; Al 1.83 -1.61 -0.88; Ti -0.98 2.67 0.48; Ti 2.02 1.27 -1.76; Ti -0.73 1.44 -2.52; Al 0.19 -2.87 0.90; Ti -2.50 0.56 1.93; C 0.49 2.95 -1.39; Al -0.79 -1.31 3.02; C 3.25 1.24 -0.09; C 0.72 0.22 -3.40; C -3.44 -0.53 0.24; Ti -0.39 -1.88 -3.01"}, "host_atoms_displaced_over_1_Å_at_the_start": {}, "estimated_change_at_a_relaxed_volume_eV": {"solution_energy": -0.02, "barrier": -0.01}, "at_the_top": {"neighbours": {"Al": {"count": 2, "shortest_Å": 2.56, "mean_Å": 2.6}, "C": {"count": 3, "shortest_Å": 2.05, "mean_Å": 2.17}, "Ti": {"count": 3, "shortest_Å": 2.7, "mean_Å": 2.91}}, "charge_e": null, "moment_μB": 0.0, "atoms_near": "C -0.63 1.60 1.11; C -1.74 0.78 1.06; C 1.95 0.86 -0.79; Al 0.58 -2.03 -1.44; Al 0.50 -2.19 1.40; C -0.75 -0.77 -2.45; Ti 0.79 0.83 -2.44; Ti 0.83 2.63 -0.23; Al 0.80 1.74 2.53; Ti -2.29 2.29 -0.30; C 1.78 -1.10 2.56; C -0.69 2.53 -2.07; Al -2.84 -1.00 -1.62; Ti 3.17 1.04 0.87; Al -1.36 -3.20 -0.01"}, "moving_most_across_the_top": "the guest", "at_the_end": {"neighbours": {"Al": {"count": 2, "shortest_Å": 2.65, "mean_Å": 2.76}, "C": {"count": 4, "shortest_Å": 2.15, "mean_Å": 2.33}, "Ti": {"count": 3, "shortest_Å": 2.93, "mean_Å": 3.06}}, "charge_e": null, "moment_μB": 0.0}, "jump_Å": 2.38, "neighbours_left_behind": 5, "other_atoms_that_moved_over_1_Å": ["Al 2.4", "Al 1.5"], "band": [[0.0, 0.0], [0.4, 0.27], [0.5, 0.44], [0.6, 0.62], [0.7, 0.75], [0.9, 0.95], [1.5, 1.05], [1.9, 1.0], [2.3, 0.9], [2.4, 0.84], [2.4, 0.83]], "other_bands'_tops_eV": ["1.24", "1.24", "1.24", "1.12 (to no well)", "1.12 (to no well)", "1.12 (to no well)", "1.41 (unfinished)"], "moved_with_spin": false, "rise_in_the_cell's_pressure_from_start_to_top_GPa": 0.23}}, {"cell": 3, "solution_energy_eV": {"r²SCAN": 0.59, "PBEsol": 0.48, "RPBE": 0.58}, "barrier_eV": {"r²SCAN": 0.77, "PBEsol": 0.84, "RPBE": 0.74}, "top_over_the_element_eV": {"r²SCAN": 1.36, "PBEsol": 1.32, "RPBE": 1.32}, "end_over_start_eV": {"r²SCAN": -0.05, "PBEsol": 0.01, "RPBE": -0.03}, "log10_of_the_hop's_rate_per_s": {"100 °C": {"r²SCAN": 2.5, "PBEsol": 1.5, "RPBE": 2.8, "spread": 1.3}, "400 °C": {"r²SCAN": 7.4, "PBEsol": 6.8, "RPBE": 7.6, "spread": 0.8}}, "in_r²SCAN": {"start's_distance_from_the_void_Å": 0.4, "at_the_start": {"neighbours": {"Al": {"count": 4, "shortest_Å": 2.47, "mean_Å": 2.64}, "C": {"count": 2, "shortest_Å": 1.9, "mean_Å": 1.96}, "Ti": {"count": 4, "shortest_Å": 2.4, "mean_Å": 2.53}}, "charge_e": null, "moment_μB": 0.0, "atoms_near": "C -1.26 0.23 -1.40; C -0.36 0.05 1.98; Ti 0.23 2.07 1.19; Al 1.59 -0.26 1.87; Ti -0.75 -2.00 1.26; Ti -0.11 -1.43 -2.10; Al 2.27 -0.17 -1.14; Al -2.44 -1.03 -0.52; Ti 0.10 1.48 -2.26; Al -2.13 1.80 -0.45; Al 1.68 -2.50 -0.23; C 1.28 -0.06 -2.95; C -1.39 -0.43 2.89; C -1.57 -3.06 -0.66; Al 2.27 2.63 -0.77"}, "host_atoms_displaced_over_1_Å_at_the_start": {}, "rise_in_the_cell's_pressure_on_insertion_GPa": 1.2, "estimated_change_at_a_relaxed_volume_eV": {"solution_energy": -0.04, "barrier": -0.02}, "at_the_top": {"neighbours": {"Al": {"count": 3, "shortest_Å": 2.29, "mean_Å": 2.5}, "C": {"count": 2, "shortest_Å": 1.86, "mean_Å": 1.86}, "Ti": {"count": 4, "shortest_Å": 2.35, "mean_Å": 2.78}}, "charge_e": null, "moment_μB": 0.0, "atoms_near": "C 0.78 -0.37 1.64; C -0.29 -0.06 -1.85; Al -1.45 -1.43 -1.06; Al -1.18 1.65 -1.11; Ti 1.44 1.77 0.55; Ti 0.35 -2.33 0.75; C -0.35 -0.72 2.48; Al -1.85 0.92 2.03; Al 2.64 -0.60 1.31; Ti 1.11 1.19 -2.69; Ti 0.91 -1.68 -2.51; Al -2.09 -1.68 1.94; Al 3.23 -0.42 -1.50; C -0.54 -3.35 -1.16"}, "moving_most_across_the_top": "the guest", "at_the_end": {"neighbours": {"Al": {"count": 4, "shortest_Å": 2.34, "mean_Å": 2.41}, "C": {"count": 3, "shortest_Å": 1.98, "mean_Å": 2.18}, "Ti": {"count": 4, "shortest_Å": 2.69, "mean_Å": 2.99}}, "charge_e": null, "moment_μB": 0.0}, "jump_Å": 2.33, "neighbours_left_behind": 4, "other_atoms_that_moved_over_1_Å": [], "band": [[0.0, 0.0], [0.3, 0.13], [0.7, 0.47], [1.2, 0.75], [1.6, 0.48], [2.1, 0.01], [2.3, -0.09]], "other_bands'_tops_eV": ["0.75", "1.37 (unfinished)", "1.49 (unfinished)"], "moved_with_spin": false, "rise_in_the_cell's_pressure_from_start_to_top_GPa": 0.2}}], "run_times": ["a search for paths on the learned potential PET-MAD-S 1.6 (111 atoms): 3,855 s on 16 vCPUs (AMD EPYC).", "r²SCAN relaxations and elastic bands in our DFT code, for a guest in a void, 9 runs (111 atoms): 21 to 53 s each on one H100.", "searches for saddles and their ends with a learned potential, and not DFT, 6 runs (111 atoms): 66 to 162 s each on one shared H100.", "r²SCAN relaxations and elastic bands in our DFT code, for a guest in a void, 6 runs (111 atoms): 677 to 1,342 s each on 16 vCPUs (Intel Xeon, Intel Xeon 6975P-C, Intel Xeon Platinum 8488C).", "searches for lower electronic states, and single points in r²SCAN, PBEsol and RPBE, in our DFT code, 6 runs (111 atoms): 64 to 80 s each on one H100.", "a search for paths on the learned potential PET-MAD-S 1.6 (111 atoms): 1,505 s on 4 vCPUs (Intel Xeon).", "r²SCAN relaxation of an element's crystal in our DFT code (1 atoms): 8 s on 8 vCPUs (AMD EPYC).", "PBEsol relaxation of an element's crystal in our DFT code (1 atoms): 7 s on 8 vCPUs (AMD EPYC).", "RPBE relaxation of an element's crystal in our DFT code (1 atoms): 6 s on 8 vCPUs (AMD EPYC).", "searches for lower electronic states, and single points in r²SCAN, PBEsol and RPBE, in our DFT code, 3 runs (110 atoms): 23 to 27 s each on one H200."]}